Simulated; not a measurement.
{"formula": "CsHS3", "space_group": "P2_1", "property": "refractive index and optical absorption", "method": {"name": "r²SCAN+rVV10 by independent particles, moved to HSE06's gap, without excitons, local fields, phonons or spin–orbit coupling", "program": "dft", "known_error": "In our tests on 54 crystals with direct gaps over 1.2 eV, it missed the refractive index measured below the gap by 3% on average, while Abbe numbers were about a quarter too high, and absorption near the edge was often only half the measured."}, "notes": ["Local fields, which are strong in a molecule or a molecular ion, would lower the index most along its bonds, and can halve the birefringence.", "The onsets share the error of HSE06's gap. In our tests on 150 semiconductors to which it gave 1 to 4 eV, HSE06 missed the measured gap by 0.3 eV on average, and was up to about 1 eV too narrow in ionic ones.", "Coordinates of k are in the reciprocal axes of the conventional cell.", "The remaining notes are on the crystal's structure and ground state.", "The gap in r²SCAN+rVV10 is typically 20 to 30% too narrow, by our tests."], "caution": "The crystal's structure or ground state is in some doubt; see the notes after the results.", "structure": {"cell": {"a": 4.771, "b": 8.258, "c": 7.565, "beta": 116.6}, "sites": [["Cs", "2a", 0.1551, 0, 0.2111], ["H", "2a", 0.3652, 0.4807, 0.2272], ["S", "2a", 0.0102, 0.8766, 0.6264], ["S", "2a", 0.205, 0.5713, 0.3101], ["S", "2a", 0.4025, 0.808, 0.8748]], "relaxed_in": "r²SCAN+rVV10", "starting_structure": "a calculated one from the Alexandria database"}, "values": {"refractive_index_at_long_wavelengths": 1.96, "electronic_permittivity": 3.84, "refractive_index_at_589_nm": 2.04, "refractive_index_at_589_nm_by_polarisation": {"at 7° from c": 1.95, "along b": 2.04, "nearly perpendicular to the bc plane": 2.11}, "birefringence_at_long_wavelengths": 0.14, "birefringence_at_589_nm": 0.166, "abbe_number": 15, "onset_of_direct_absorption_at_1_per_μm_eV": 3.12, "onset_above_band_gap_eV": 0.31, "onset_of_direct_absorption_at_10_per_μm_eV": 3.42, "direct_absorption_at_589_nm_per_μm": 0, "efficiency_of_an_ideal_solar_cell_0.5_μm_thick_by_direct_absorption_percent": 2.9}, "ground_state": {"method": "r²SCAN+rVV10", "program": "dft", "energy_above_hull_meV_per_atom": 29, "magnetic_order": "none"}, "notes_on_the_results": {"notes": ["Every transition is moved up by 0.82 eV, which makes the least direct gap 3.09 eV, as in HSE06. The band gap in HSE06 is 2.81 eV, and without phonons nothing is absorbed between the two.", "The transition across r²SCAN+rVV10's least direct gap, at the zone-boundary point k = (0, 0, 0.5), is weak: its Kane energy 2|p|²/m is 0.26 eV, as a mean over polarisations. The first transition at that point whose mean Kane energy is 1 eV or more lies 1.90 eV higher.", "Some polarisation reaches 1 per μm at 3.09 eV, and at 3.26 eV all of them do, a spread of 0.17 eV. The first polarisation lies along b and the last perpendicular to the ab plane, 90° apart.", "Up to 10 eV, the mean ε₂, smoothed by 0.1 eV, has 7 peaks, of which the lowest in energy and the most prominent are 1.5 at 3.5 eV, 4.6 at 6.1 eV, 7.3 at 8.6 eV and 5.6 at 9.4 eV.", "Sunlight (AM1.5G) offers 3.0 mA/cm² above the band gap of 2.81 eV, of which a film 500 nm thick on a mirror, with no reflection at its front, absorbs 1.3 by direct transitions. With only the radiative loss of a perfect absorber with that gap, a film's efficiency would be 2.9%.", "The remaining notes are on the crystal's structure and ground state.", "The crystal's relaxation moved far from the starting structure."]}, "run_times": {"this_property": ["HSE06 single point with band energies (10 atoms, 45 k-points, bands at 7 k-points): 29 s on 16 vCPUs (Intel Xeon).", "r²SCAN+rVV10 single point with independent-particle optics (10 atoms, 60 k-points, 30-point k-mesh for the optics, 77 bands, k·p interpolation between the k-points): 55 s on 4 vCPUs (Intel Xeon).", "r²SCAN+rVV10 single point with independent-particle optics (10 atoms, 60 k-points, 1 k-point for the optics, 19 empty bands): 48 s on 4 vCPUs (Intel Xeon).", "Together these used 15 vCPU-minutes."]}}